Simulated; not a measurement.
{"material": "amorphous SiO₂/largely crystalline HfO₂ with an oxide layer of 75% Ga and 25% Sm", "family": "dipole layers between amorphous silica and largely crystalline hafnia", "design": {"dopant": "Ga", "codopant": "Sm", "share": 25}, "added_cations_1e14_per_cm2": {"Ga": 5.44, "Sm": 1.81}, "method": "Learned potentials made this structure. NEP89 quenched the two films, and PET-MAD relaxed them, and then, with every mass set to 25 u, melted the middle of the stack at 5000 K, held it at 3200 K for 4.5 ps, cooled it to 1400 K in 9 ps and then to 100 K, and relaxed it. r²SCAN in our DFT code at 500 eV (PAW, Γ point, dipole correction) then relaxed it for up to 12 steps, towards 0.12 eV/Å. Atoms tagged 0 stayed where the potentials put them, and those tagged 2 moved as one body. The undoped stacks' and crystalline oxides' values were calculated beforehand in our DFT code, with the same PAW files. A threshold shift is the vacuum step of a blank, which is the same stack with a layer of HfO₂, less this stack's. The learned potential is poor for open 4f shells, so it melted Y in place of Sm, and only the DFT relaxation tells the two apart. There Sm is trivalent, with its 4f electrons held in the core, so their levels are left out of the gap.", "check_against_measurements": "This method missed its check: for six elements, differences between mean shifts were 0.32 V off, where 0.25 was allowed and predicting no change gives 0.44. That supports a large change's direction, and not its size. The other quantities are unchecked. No measured shift was compared for Ga. No measured shift was compared for Sm.", "limits": "There is no silicon channel, gate metal or fixed charge, and the layer was put at the interface by hand. The potentials have no explicit long-range electrostatics. PET-MAD's energies favour large dipoles more than r²SCAN's do, so it probably exaggerates differences between layers. The slab's free faces can set its gap. The melt's height is fixed by an assumed volume for each oxide, which the added thickness mostly repeats.", "note": "This is one small glass. Its step scatters from glass to glass by 0.6 to 1.2 V, depending on the layer, so only the mean of many is a prediction. A state's shares are as our DFT code divides it among the atoms, and another division would give other shares.", "caution": "Some of these results are doubtful; see the notes after them.", "zero_of_the_shifts": "The blank only adds HfO₂ to HfO₂, which should shift nothing, yet its vacuum step lies 0.26 ± 0.05 V from that of the stack with no layer, for an unknown cause. So the zero of these shifts is unsure by about that much, and those from the blank were mostly more negative than the measured ones. This layer's mean shift is negative from the blank and positive from the stack with no layer, so the calculation doesn't show which way it moves a threshold.", "threshold_shift_of_all_cells_V": {"mean": -0.118, "standard_error": 0.086, "cells": 127, "mean_from_the_stack_with_no_layer": 0.145}, "r2SCAN": {"vacuum_step_hafnia_less_silica_eV": -0.262, "slab_gap_eV": 3.5, "highest_filled_state_shares": {"Si": 0.0, "O": 0.95, "Hf": 0.05, "Ga": 0.0, "Sm": 0.0}, "lowest_empty_state_shares": {"Si": 0.09, "O": 0.6, "Hf": 0.09, "Ga": 0.19, "Sm": 0.03}, "threshold_shift_V": -2.14, "largest_force_left_eV_per_angstrom": 0.07, "dopants": {"Ga": {"effective_coordination_number": 4.27, "oxygen_bond_angstrom": 1.885, "share_of_its_oxygens_on_Si": 0.43, "share_of_its_oxygens_on_Hf": 0.7}, "Sm": {"effective_coordination_number": 5.48, "oxygen_bond_angstrom": 2.345, "share_of_its_oxygens_on_Si": 0.4, "share_of_its_oxygens_on_Hf": 0.8}}, "Si_O_Si_bridges": 41, "oxygens_on_one_Si": 14, "O_O_bonds": 0}, "structure_from_the_learned_potentials": {"cell_angstrom": [10.5, 10.5, 29.0], "elements": "Si O O O O O Si Si Si O O Si O O O O Si O Si O O Si Si O O O Si O O Si O O Si Si O Si O Si O O Si Si Si O O O O O Si O O O O O O O O O Si O O O Si O Si O Si O O O Si O Hf Hf Hf O O O O O O O O O O O O Hf Hf Hf O O Hf Hf Hf O Hf Hf O Hf Hf O O O O O Hf O O O Hf Hf O Hf O O O Hf O Hf O O O O O O O O Hf O O O O O O Hf Hf Hf O Hf O O O O O O O Ga Sm O Ga O Ga O O O Sm Ga O O O Ga Ga O", "tags": "11100010111010010101100000010100011110001100100101010010101101101001010122221122211221111112112221212121112211112111221221111222221221212221112211111111111111111111", "positions_angstrom": [[0.78, 0.947, 14.292], [8.806, 4.994, 9.918], [6.004, 0.818, 10.404], [1.648, 9.165, 5.65], [3.771, 7.743, 5.272], [7.476, 1.032, 5.913], [6.681, 0.078, 14.237], [8.667, 5.42, 8.326], [6.378, 7.7, 14.758], [3.04, 0.046, 11.747], [4.143, 3.849, 11.408], [5.131, 8.196, 6.059], [0.305, 0.911, 12.664], [7.151, 5.95, 8.206], [3.136, 3.356, 7.216], [7.512, 5.04, 18.628], [9.757, 3.975, 6.304], [4.737, 7.816, 14.562], [4.71, 3.02, 7.188], [3.793, 4.175, 14.134], [2.138, 4.252, 9.416], [0.182, 9.459, 6.266], [2.316, 7.725, 5.968], [6.136, 0.165, 7.935], [9.752, 8.157, 5.929], [8.655, 4.036, 7.492], [6.038, 0.501, 6.376], [4.763, 8.792, 11.955], [9.465, 2.635, 5.499], [2.572, 4.3, 10.994], [4.958, 1.707, 6.25], [1.26, 6.576, 5.549], [10.224, 6.617, 6.114], [6.922, 1.435, 11.564], [7.829, 1.037, 14.86], [7.486, 4.774, 13.83], [2.513, 8.035, 13.125], [5.891, 5.716, 7.218], [1.317, 1.88, 8.517], [0.708, 3.971, 7.021], [5.276, 1.108, 8.991], [4.696, 4.485, 12.819], [0.189, 0.71, 8.676], [9.818, 6.382, 7.685], [7.146, 8.996, 14.07], [0.458, 9.828, 7.842], [9.933, 0.17, 5.55], [8.498, 4.809, 12.547], [9.016, 1.282, 6.267], [1.726, 3.162, 11.764], [6.062, 6.858, 6.043], [10.484, 0.426, 10.229], [9.345, 1.273, 7.887], [4.539, 5.926, 8.109], [3.574, 7.838, 9.912], [2.402, 7.455, 7.579], [3.864, 0.353, 9.152], [9.585, 5.311, 5.376], [9.806, 1.257, 11.435], [4.718, 6.091, 12.664], [4.741, 8.423, 7.63], [8.343, 0.668, 11.694], [7.899, 2.368, 15.836], [5.104, 2.772, 8.732], [8.545, 3.96, 11.147], [5.697, 9.625, 5.553], [1.774, 3.389, 8.086], [2.321, 5.769, 11.6], [5.662, 4.224, 6.618], [0.843, 9.974, 17.774], [3.788, 7.325, 8.386], [7.208, 2.984, 11.132], [4.404, 4.651, 23.288], [7.904, 9.903, 23.306], [6.153, 1.986, 22.191], [7.904, 0.871, 21.914], [4.72, 5.388, 17.322], [3.036, 9.59, 15.623], [6.155, 8.609, 23.675], [4.404, 3.398, 21.703], [7.907, 8.653, 21.721], [6.302, 7.913, 16.394], [5.268, 10.414, 15.019], [6.151, 5.798, 23.721], [6.15, 0.552, 23.727], [4.441, 2.335, 18.309], [7.902, 0.083, 18.082], [2.805, 1.229, 18.384], [4.319, 8.92, 19.628], [3.639, 9.62, 13.619], [6.036, 7.419, 19.889], [4.404, 0.87, 21.906], [9.484, 6.106, 18.624], [0.853, 3.613, 19.653], [4.403, 9.905, 23.303], [0.903, 0.872, 21.907], [0.903, 4.652, 23.293], [9.753, 0.874, 18.323], [4.406, 8.65, 21.72], [6.112, 1.158, 18.438], [7.902, 4.65, 23.292], [6.488, 2.358, 16.661], [2.653, 0.555, 23.724], [1.875, 7.333, 16.049], [9.517, 2.227, 19.878], [2.334, 4.834, 16.218], [2.655, 7.241, 22.2], [9.65, 3.359, 23.666], [6.122, 10.013, 19.82], [2.621, 2.148, 16.48], [6.203, 6.54, 18.086], [2.611, 6.28, 17.808], [9.656, 8.611, 23.677], [7.936, 8.994, 19.604], [9.665, 4.78, 20.106], [2.403, 0.934, 13.937], [7.904, 6.126, 21.908], [9.653, 1.989, 22.195], [8.04, 3.805, 15.018], [9.655, 7.242, 22.201], [2.655, 5.799, 23.721], [0.884, 2.182, 18.122], [2.701, 7.511, 20.017], [9.734, 9.976, 19.799], [4.176, 7.791, 17.88], [2.655, 3.359, 23.659], [0.899, 3.399, 21.709], [9.654, 0.554, 23.728], [2.654, 1.988, 22.19], [7.903, 3.399, 21.706], [2.632, 10.04, 19.644], [9.653, 5.799, 23.721], [0.905, 6.124, 21.907], [0.763, 7.187, 18.287], [0.904, 8.649, 21.719], [0.951, 8.718, 19.607], [0.903, 9.906, 23.302], [6.154, 7.241, 22.2], [6.152, 3.357, 23.66], [0.947, 3.336, 16.411], [8.08, 7.565, 18.14], [10.421, 4.623, 17.596], [4.405, 6.124, 21.902], [2.654, 8.611, 23.673], [7.123, 6.279, 14.393], [2.248, 4.825, 19.053], [6.166, 4.005, 13.296], [2.217, 1.546, 12.169], [2.913, 6.279, 14.439], [4.527, 10.327, 17.883], [1.352, 9.104, 16.176], [2.362, 2.184, 20.086], [4.085, 9.674, 10.497], [0.35, 2.42, 14.748], [6.164, 0.932, 12.911], [9.16, 2.211, 16.823], [4.359, 3.443, 16.361], [3.579, 7.209, 11.727], [6.666, 2.337, 19.886], [0.301, 10.145, 15.067], [9.724, 2.837, 11.12], [4.63, 9.082, 16.441], [8.058, 3.631, 19.842], [9.622, 7.523, 20.148]]}, "structure_after_r2SCAN": {"cell_angstrom": [10.5, 10.5, 29.0], "elements": "Si O O O O O Si Si Si O O Si O O O O Si O Si O O Si Si O O O Si O O Si O O Si Si O Si O Si O O Si Si Si O O O O O Si O O O O O O O O O Si O O O Si O Si O Si O O O Si O Hf Hf Hf O O O O O O O O O O O O Hf Hf Hf O O Hf Hf Hf O Hf Hf O Hf Hf O O O O O Hf O O O Hf Hf O Hf O O O Hf O Hf O O O O O O O O Hf O O O O O O Hf Hf Hf O Hf O O O O O O O Ga Sm O Ga O Ga O O O Sm Ga O O O Ga Ga O", "tags": "11100010111010010101100000010100011110001100100101010010101101101001010122221122211221111112112221212121112211112111221221111222221221212221112211111111111111111111", "positions_angstrom": [[0.7, 1.077, 14.334], [8.767, 5.005, 9.927], [5.996, 0.824, 10.414], [1.648, 9.165, 5.65], [3.771, 7.743, 5.272], [7.476, 1.032, 5.913], [6.573, 0.137, 14.306], [8.667, 5.42, 8.326], [6.207, 7.764, 14.806], [3.115, 0.257, 11.796], [4.039, 3.882, 11.419], [5.131, 8.196, 6.059], [0.273, 0.994, 12.685], [7.151, 5.95, 8.206], [3.136, 3.356, 7.216], [7.294, 5.224, 18.739], [9.757, 3.975, 6.304], [4.596, 7.868, 14.508], [4.71, 3.02, 7.188], [3.611, 4.298, 14.09], [2.096, 4.284, 9.399], [0.182, 9.459, 6.266], [2.316, 7.725, 5.968], [6.136, 0.165, 7.935], [9.752, 8.157, 5.929], [8.655, 4.036, 7.492], [6.038, 0.501, 6.376], [4.698, 8.868, 11.978], [9.465, 2.635, 5.499], [2.489, 4.365, 10.989], [4.958, 1.707, 6.25], [1.26, 6.576, 5.549], [10.224, 6.617, 6.114], [6.884, 1.451, 11.597], [7.693, 1.108, 14.956], [7.342, 4.837, 13.865], [2.399, 8.176, 13.036], [5.891, 5.716, 7.218], [1.317, 1.88, 8.517], [0.708, 3.971, 7.021], [5.278, 1.11, 8.998], [4.579, 4.571, 12.817], [0.189, 0.71, 8.676], [9.818, 6.382, 7.685], [7.025, 9.053, 14.155], [0.458, 9.828, 7.842], [9.933, 0.17, 5.55], [8.358, 4.871, 12.572], [9.016, 1.282, 6.267], [1.608, 3.248, 11.749], [6.062, 6.858, 6.043], [10.453, 0.48, 10.235], [9.345, 1.273, 7.887], [4.539, 5.926, 8.109], [3.58, 7.871, 9.899], [2.402, 7.455, 7.579], [3.858, 0.365, 9.134], [9.585, 5.311, 5.376], [9.772, 1.303, 11.451], [4.689, 6.155, 12.575], [4.741, 8.423, 7.63], [8.314, 0.7, 11.714], [7.774, 2.454, 15.905], [5.104, 2.772, 8.732], [8.462, 4.002, 11.181], [5.697, 9.625, 5.553], [1.774, 3.389, 8.086], [2.251, 5.845, 11.569], [5.662, 4.224, 6.618], [0.671, 10.146, 17.855], [3.788, 7.325, 8.386], [7.136, 3.011, 11.175], [4.198, 4.887, 23.416], [7.698, 10.14, 23.434], [5.948, 2.223, 22.319], [7.698, 1.108, 22.042], [4.508, 5.566, 17.365], [2.905, 9.603, 15.638], [5.949, 8.845, 23.803], [4.199, 3.634, 21.831], [7.702, 8.889, 21.849], [6.071, 8.004, 16.44], [5.143, 10.499, 15.061], [5.946, 6.034, 23.848], [5.944, 0.788, 23.855], [4.264, 2.481, 18.391], [7.737, 0.273, 18.217], [2.604, 1.423, 18.515], [4.121, 9.09, 19.749], [3.553, 9.7, 13.643], [5.81, 7.611, 19.994], [4.198, 1.107, 22.034], [9.297, 6.305, 18.72], [0.666, 3.815, 19.784], [4.197, 10.141, 23.431], [0.697, 1.108, 22.035], [0.698, 4.888, 23.421], [9.582, 1.055, 18.466], [4.2, 8.887, 21.847], [5.942, 1.327, 18.572], [7.696, 4.887, 23.419], [6.392, 2.47, 16.767], [2.448, 0.791, 23.852], [1.598, 7.452, 16.124], [9.307, 2.441, 19.984], [2.119, 4.938, 16.282], [2.449, 7.477, 22.328], [9.444, 3.595, 23.794], [5.929, 10.208, 19.939], [2.384, 2.261, 16.578], [5.987, 6.701, 18.205], [2.397, 6.404, 17.835], [9.451, 8.847, 23.804], [7.754, 9.183, 19.725], [9.467, 4.993, 20.199], [2.33, 1.04, 14.002], [7.698, 6.362, 22.036], [9.447, 2.226, 22.323], [7.915, 3.865, 15.042], [9.449, 7.478, 22.329], [2.45, 6.036, 23.849], [0.695, 2.376, 18.265], [2.501, 7.745, 20.179], [9.566, 10.174, 19.922], [3.94, 7.948, 17.988], [2.449, 3.596, 23.787], [0.693, 3.635, 21.837], [9.449, 0.79, 23.856], [2.448, 2.224, 22.317], [7.697, 3.635, 21.834], [2.445, 10.243, 19.74], [9.448, 6.036, 23.849], [0.699, 6.36, 22.035], [0.583, 7.37, 18.416], [0.698, 8.886, 21.847], [0.776, 8.9, 19.73], [0.698, 10.142, 23.43], [5.948, 7.478, 22.327], [5.947, 3.593, 23.788], [0.701, 3.446, 16.505], [7.851, 7.753, 18.248], [10.215, 4.819, 17.658], [4.199, 6.36, 22.03], [2.448, 8.848, 23.801], [6.976, 6.336, 14.46], [2.043, 5.029, 19.159], [6.02, 4.056, 13.356], [2.197, 1.691, 12.25], [2.666, 6.399, 14.434], [4.362, 10.477, 17.964], [1.192, 9.255, 16.27], [2.177, 2.402, 20.204], [4.05, 9.76, 10.539], [0.256, 2.554, 14.756], [6.121, 0.959, 12.94], [9.08, 2.334, 16.845], [4.196, 3.563, 16.377], [3.524, 7.284, 11.716], [6.467, 2.547, 19.995], [0.201, 10.282, 15.102], [9.644, 2.884, 11.156], [4.47, 9.228, 16.558], [7.856, 3.842, 19.969], [9.407, 7.731, 20.25]]}, "notes_on_the_results": {"known_limit": "Where our DFT code holds a lanthanide's 4f shell in the core, it uses pslibrary's PAW files with an added f projector. That projector was set by agreement with VASP, so a repeat in VASP isn't wholly independent. "}, "run_times": ["melt and quench of 2 cells with the learned potential PET-MAD, 64 runs (164 atoms): 2,119 to 5,181 s each on 4 vCPUs (AMD EPYC, Intel Xeon).", "r²SCAN relaxation in our DFT code, 128 runs (164 atoms): 123 to 855 s each on 16 vCPUs (AMD EPYC, Intel Xeon).", "HSE06 single point in our DFT code, 4 runs (164 atoms): 440 to 937 s each on 16 vCPUs (AMD EPYC, Intel Xeon)."]}